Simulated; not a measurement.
{"material": "amorphous Nd₂O₃ on GaN", "family": "amorphous insulators on GaN and silicon carbide", "design": {"channel": "GaN", "host": "Nd", "guest": null, "share": 0.5, "nitrogen": 0}, "what": "band alignment of amorphous Nd₂O₃ on GaN(0001)", "method": "The line-up is the mean of 10 stacks in r²SCAN, and the insulator's edges are the median of 6 vibrating cells in dielectric-dependent PBE0. All were quenched with the learned potential PET-MAD. The channel's edges are HSE06's, with spin–orbit coupling. The code is our DFT code, but for the channel's lattice and spin–orbit shift and the permittivity, which are VASP's. The interfaces are abrupt, with no interlayer. A stack has a gap if r²SCAN gives it over 0.3 eV at its one k-point. The others are averaged in, and the barriers are unsound if they are the majority. The optical permittivity is from r²SCAN in VASP.", "check_against_measurements": {"summary": "Barriers for holes were compared with 18 photoemission values from three groups, mostly of simple oxides on GaN. A change of insulator within one group's values was 0.63 eV off, against 1.03 eV for predicting no change, but among the metal oxides alone it was hardly better than predicting no change. Barriers for electrons failed the same check (1.6 eV off, no better than no change), and oxynitrides, the interface's own dipole and the other properties are unchecked.", "properties": {"barrier for holes": {"bar": "missed, with an error in a change of 0.63 eV, where 0.5 was allowed and predicting no change gives 1.03", "least_change_taken_as_resolved": "0.65 eV"}}, "failed": {"barrier for electrons": "an error in a change of 1.63 eV, against a bar of 0.50 and 1.60 for predicting no change"}}, "known_limit": "Against 12 measured cases on GaN and SiC, ten of this method's conduction edges were within about 0.8 eV, as often high as low. MgO's was about 3 eV too low, and that of an oxide of Al and Ti 1.5 eV too high. So a change in the barrier for electrons between insulators was no better than predicting none. Where our DFT code holds a lanthanide's 4f shell in the core, it uses pslibrary's PAW files with an added f projector. That projector was set by agreement with VASP, so a repeat in VASP isn't wholly independent.", "caveats": ["The learned potential treated Nd as La. DFT has Nd with its 4f shell in the core, so the edges leave out any 4f levels.", "By our own rule, a cell is partly crystallised if its cations' strongest Bragg peak is over half a perfect crystal's. Glassy ones have 0.15 to 0.4 of it, and some lie between.", "The hybrid's gaps of these glasses can miss those of real films by about 2 eV either way. Silica's is 9.9 eV against a measured 8.9 (Afanas'ev and Stesmans, 2000), and MgO's barriers on GaN are 2.3 eV for holes and 0.1 for electrons, against a measured 1.2 and 2.8 (Supardan and colleagues, 2019)."], "percent_of_stacks_with_a_gap": 100.0, "channel_gap_ev": 3.154, "values": {"electron_barrier_ev": 1.669, "hole_barrier_ev": 0.129, "insulator_gap_ev": 4.953, "density_g_cm3": 6.466, "optical_permittivity": 4.085}, "standard_errors_of_sampling": {"electron_barrier_ev": 0.103, "hole_barrier_ev": 0.093, "insulator_gap_ev": 0.073, "density_g_cm3": 0.069, "optical_permittivity": 0.032}, "partly_crystallised_but_counted_with_the_rest": {"stacks": "3 of 10", "cells_of_the_glass": "1 of 6"}, "definitions": "The barrier for holes is the channel's valence edge less the insulator's, and that for electrons is the insulator's conduction edge less the channel's. By our own rule, the glass's valence edge passes over one filled level for every 20 anions, which in oxides usually puts it 0.2 to 0.7 eV under the highest, and with nitrogen can put it further. Its conduction edge passes over up to as many empty levels that are spread over fewer than ten atoms.", "run_times": ["r²SCAN and HSE06 on the channel's crystal in our DFT code (4 atoms): 11 s on 16 vCPUs (Intel Xeon).", "melt, quench and vibrations of the glass with PET-MAD, 6 runs (95 atoms): 1,860 to 2,078 s each on 4 vCPUs (AMD EPYC).", "r²SCAN relaxation of the glass in our DFT code, 6 runs (95 atoms): 143 to 691 s each on 16 vCPUs (AMD EPYC, Intel Xeon).", "levels of the glass in our DFT code, once with HSE06 and twice with dielectric-dependent PBE0, 6 runs (95 atoms): 255 to 420 s each on 16 vCPUs (AMD EPYC, Intel Xeon).", "melt and quench of the insulator on the channel with PET-MAD, 10 runs (277 atoms): 751 to 1,693 s each on 16 vCPUs (AMD EPYC, Intel Xeon).", "r²SCAN relaxation of the stack in our DFT code, 10 runs (367 atoms): 500 to 1,508 s each on 16 vCPUs (AMD EPYC, Intel Xeon)."]}